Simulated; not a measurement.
{"formula": "NaAg2NiF6", "space_group": "P2_1/c", "property": "band gap", "method": {"name": "HSE06, without phonons or spin–orbit coupling", "program": "dft", "known_error": "In our tests HSE06 and r²SCAN disagreed on which magnets are half-metals, as on Co₂MnSi and Co₂FeSi, and we have no test of one spin's gap against measurement."}, "notes": ["HSE06 exaggerates a metal's splitting of the spins, and can make a half-metal of one that really has no such gap, or no moments.", "The calculation keeps the crystal's symmetry, so it could miss a gap that needs orbitals or charges to order, or atoms to pair.", "The remaining notes are on the crystal's structure and ground state.", "r²SCAN+U can choose the wrong magnetic order, or give one to a crystal that really has none."], "caution": "The crystal's structure or ground state is in some doubt; see the notes after the results.", "structure": {"cell": {"a": 5.45, "b": 5.84, "c": 9.611, "beta": 123.62}, "sites": [["Na", "2a", 0, 0, 0], ["Ag", "4e", 0.2089, 0.0788, 0.732], ["Ni", "2d", 0.5, 0, 0.5], ["F", "4e", 0.1495, 0.1869, 0.4395], ["F", "4e", 0.2376, 0.7236, 0.414], ["F", "4e", 0.4156, 0.0759, 0.2695]], "relaxed_in": "r²SCAN+U (U = 2.4 eV on Ni)", "starting_structure": "a calculated one from the Alexandria database"}, "values": {"band_gap_eV": 0.0, "gap_of_one_spin_eV": 4.78, "sizes_of_the_largest_moments_within_atomic_spheres_μB": {"Ni": 1.77, "Ag": 0.33, "F": 0.14}}, "ground_state": {"method": "r²SCAN+U", "program": "dft", "energy_above_hull_meV_per_atom": 30, "band_gap_eV": 0.0, "magnetic_order": "ferromagnetic", "kind_of_order_is_decided_in_this_method": false}, "notes_on_the_results": {"notes": ["The valence and conduction bands overlap, by at least 0.05 eV.", "It is a half-metal in HSE06: the majority spin has a gap of 4.78 eV, with the Fermi level about 1.2 eV above the gap's lower edge.", "In r²SCAN+U it is a half-metal too.", "The remaining notes are on the crystal's structure and ground state.", "The magnetic order is undecided, since the lowest states are too close to rank with confidence.", "The crystal comes out as a metal with its U, which suits insulators: a U favours moments, and an order of charges or orbitals that would open a gap can be missed."]}, "run_times": {"this_property": ["HSE06 single point with band energies, 2 runs (20 atoms, 60 k-points, bands at 12 k-points, spin-polarised): 70 s to 1.7 min each on 16 vCPUs.", "PBEsol+U single point, 2 runs (20 atoms, 12 k-points, spin-polarised): 15 to 20 s each on 4 vCPUs (Intel Xeon).", "PBEsol+U search for the lowest filling of the orbitals (20 atoms, 12 k-points, spin-polarised, light settings): 76 s on 4 vCPUs (Intel Xeon).", "Together these used 54 vCPU-minutes."]}}